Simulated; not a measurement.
{"formula": "MgZn3Sb3", "space_group": "R-3", "property": "orbital make-up of the electronic states", "method": {"name": "r²SCAN, with Löwdin's projections of the states", "program": "our DFT code", "known_error": "In our tests on 61 crystals, our DFT code and VASP agreed within 0.05 eV on a centre and 1 point on a share nine times in ten, but another choice of orbitals often changes a share by 10 to 60% of itself, and typically moves a centre by 0.1 eV, or by 0.3 for an early metal's d and 0.7 for a metal's p."}, "notes": ["Our DFT code projects the states on free atoms' orbitals, made orthogonal by Löwdin's method, and our own script averages over energy, so counts and shares are approximate.", "A shell's centre is the mean energy of the middle 80% of its filled states, over all its element's atoms, and its marks are the means around their 10% and 90% points. Its count includes its share of the bonds, so a formally empty shell has one too.", "In our tests against measurement (in arXiv:1505.05245 and arXiv:2007.11150), r²SCAN put the d states of Zn and Cd 1.6 to 3.2 eV too high.", "Energies are from the Fermi level, and states are counted down to −17 eV. A shell may have gaps between its marks, so its centre is a mean and needn't be a level. Weight in a distant band can pull a mark far out, and the centre too.", "Densities of states are of both spins, and are converged to about 5%, except beside narrow peaks and in dips. Those at the Fermi level are averaged over about 0.1 eV, so beside a steep edge they take in its tail.", "The rest of the states lies in shells that aren't named, such as most elements' outer s, or in no orbital, as between the atoms. Most metals' empty p shells aren't projected on, so their neighbours' counts and shares take in part of that weight.", "These states are calculated without spin–orbit coupling, which would split Sb 5p."], "structure": {"cell": {"a": 7.349, "c": 21.882}, "sites": [["Mg", "6c", 0, 0, 0.1639], ["Zn", "18f", 0.0015, 0.3283, 0.9638], ["Sb", "18f", 0.001, 0.3396, 0.0879]], "relaxed_in": "r²SCAN", "starting_structure": "a calculated one from the Alexandria database"}, "values": {"filled_shells": {"Zn 3d": {"electrons_per_atom": 10.0, "centre_eV": -7.32, "lower_mark_eV": -7.5, "upper_mark_eV": -7.0}, "Sb 5s": {"electrons_per_atom": 1.8, "centre_eV": -9.13, "lower_mark_eV": -10.5, "upper_mark_eV": -4.4}, "Sb 5p": {"electrons_per_atom": 4.4, "centre_eV": -2.41, "lower_mark_eV": -5.4, "upper_mark_eV": -0.5}}, "states_at_the_fermi_level_per_eV_per_atom": 0.29, "mean_states_per_eV_per_atom_in_ranges_from_the_fermi_level": {"−1.5 to 0 eV": 0.52, "−0.3 to 0 eV": 0.36, "0 to 0.3 eV": 0.23, "0 to 1.5 eV": 0.14}, "shares_at_the_fermi_level_percent": {"Sb 5p": 88, "Zn 3d": 2, "Sb 5s": 1, "the rest": 9}, "states_at_the_fermi_level_per_eV_per_atom_of_its_element": {"Zn 3d": 0.016, "Sb 5s": 0.006, "Sb 5p": 0.59}}, "ground_state": {"method": "r²SCAN", "program": "our DFT code", "energy_above_hull_meV_per_atom": 46, "magnetic_order": "none"}, "notes_on_the_results": {"notes": ["Within 1.5 eV of the Fermi level the density of states, per eV and atom and averaged over about 0.1 eV, is highest (0.72) at −1.15 eV. It stays above half of that from −2.58 to −0.12 eV, which reaches beyond those 1.5 eV. Within 1.5 eV of the Fermi level it is lowest (0.086) at +0.90 eV."]}, "run_times": {"this_property": ["Our DFT code, r²SCAN single point with density of states (14 atoms, 6×6×6 k-mesh, 11×11×11 k-mesh for the density of states): 56 s on 16 vCPUs (AMD EPYC)."]}}